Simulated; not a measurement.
{"formula": "CH7N5O3", "space_group": "P-1", "property": "Bader charges", "method": {"name": "r²SCAN+rVV10, with Bader's analysis of the density", "program": "our DFT code", "known_error": "In our tests on over 100 crystals, our DFT code's and VASP's mean charges of an element differed by 0.01 e in the median, and by about 0.3 e at most, in perchlorates, where our DFT code's match a calculation with all the electrons."}, "notes": ["Sites are numbered by element in the order of the structure's list, and are given only where an element's atoms differ by 0.05 e or more.", "A Bader charge is not an oxidation state: in a salt it's usually smaller, and in an alloy it also counts how the atoms share the space.", "Our own script averages the atoms' charges, and gives any maximum of the density on a bond between two like atoms of a non-metal or metalloid to those atoms.", "The remaining notes are on the crystal's structure and ground state.", "In a crystal of molecules, the gap in r²SCAN+rVV10 was typically 35 to 45% narrower than by G₀W₀ in our tests."], "structure": {"cell": {"a": 5.97, "b": 6.949, "c": 7.475, "alpha": 101.88, "beta": 111.02, "gamma": 102.3}, "sites": [["C", "2i", 0.0943, 0.3146, 0.063], ["H", "2i", 0.0462, 0.6694, 0.7233], ["H", "2i", 0.1188, 0.9117, 0.2099], ["H", "2i", 0.1264, 0.2844, 0.6625], ["H", "2i", 0.2448, 0.8462, 0.957], ["H", "2i", 0.2855, 0.1379, 0.7656], ["H", "2i", 0.3307, 0.5544, 0.3106], ["H", "2i", 0.4397, 0.5059, 0.1235], ["O", "2i", 0.2419, 0.6835, 0.5229], ["O", "2i", 0.3803, 0.1593, 0.4388], ["O", "2i", 0.4915, 0.9431, 0.7906], ["N", "2i", 0.0459, 0.2065, 0.876], ["N", "2i", 0.083, 0.7286, 0.8697], ["N", "2i", 0.2195, 0.2592, 0.7948], ["N", "2i", 0.3131, 0.4605, 0.1795], ["N", "2i", 0.4517, 0.8228, 0.6246]], "relaxed_in": "r²SCAN+rVV10", "starting_structure": "a measured one from the Crystallography Open Database"}, "values": {"mean_charges_e": {"C": 1.84, "H": 0.48, "O": -0.59, "N": -0.68}, "charges_of_unlike_sites_e": {"H1": 0.49, "H2": 0.5, "H3": 0.42, "H4": 0.5, "H5": 0.44, "H6": 0.5, "H7": 0.49, "N1": -0.94, "N2": -1.31, "N3": -0.73, "N4": -1.33, "N5": 0.89}, "mean_basin_volumes_Å3": {"C": 4.1, "H": 2.9, "O": 15.4, "N": 12.6}}, "ground_state": {"method": "r²SCAN+rVV10", "program": "our DFT code", "energy_above_hull_meV_per_atom": 334, "magnetic_order": "none"}, "notes_on_the_results": {"notes": ["The remaining notes are on the crystal's structure and ground state.", "Its volume ends 7% smaller than in the measured structure from which it began. The calculation leaves out thermal and zero-point expansion."]}, "run_times": {"this_property": ["Our DFT code, r²SCAN+rVV10 single point with Bader charges (32 atoms, 160 k-points): 19 s on 16 vCPUs (AMD EPYC)."]}}